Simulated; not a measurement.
{"formula": "LuAl2", "space_group": "Fd-3m", "property": "relaxed structure and ground state", "method": {"name": "vdW-DF-cx", "program": "VASP 6.6.1", "in_general": "The crystal is relaxed with density functional theory in VASP, a plane-wave PAW code, using vdW-DF-cx, a nonlocal van der Waals functional, with spin. DFT starts from a learned potential's guess (PET-MAD or PET-OMat) where that lies near the starting structure, and from the starting structure too where the guess goes far. A few collinear magnetic orders are tried wherever a moment survives, and the relaxation keeps the starting symmetry unless such an order lowers it. All this is at 0 K, for perfectly ordered crystals, without zero-point energy, spin–orbit coupling or a Hubbard U. VASP gives the energies, forces and stresses, and our own optimiser moves the atoms and the cell, with the stress corrected for the finite cutoff."}, "structure": {"origin_choice": 2, "cell": {"a": 7.69}, "sites": [["Lu", "8a", 0.125, 0.125, 0.125], ["Al", "16d", 0.5, 0.5, 0.5]], "relaxed_in": "vdW-DF-cx", "starting_structure": "a calculated one from the Materials Project", "before_relaxation": {"space_group": "Fd-3m", "origin_choice": 2, "cell": {"a": 7.712}, "sites": [["Lu", "8a", 0.125, 0.125, 0.125], ["Al", "16d", 0.5, 0.5, 0.5]]}}, "values": {"volume_Å3_per_atom": 18.95, "density_g_per_cm3": 6.69, "formation_energy_eV_per_atom": -0.496, "band_gap_eV": 0.0, "magnetic_order": "none"}, "notes_on_the_results": {"notes": ["Relaxed LuAl₂: space group Fd-3m, 6 atoms in the primitive cell, 18.95 Å³ per atom, 6.69 g/cm³", "Neighbours: Lu has 12 Al at 3.19 Å and 4 Lu at 3.33 Å. Al has 6 Al at 2.72 Å and 6 Lu at 3.19 Å [icosahedron].", "Formation energy: −0.496 eV per atom, from hcp Lu (space group P6_3/mmc) and fcc Al (space group Fm-3m).", "Magnetism: no moments. No lower state came from starting with parallel spins.", "Band gap (vdW-DF-cx): none, so it is a metal. The density of states at the Fermi level, averaged over about 0.1 eV, is 0.63 per eV per atom."]}, "run_times": {"this_calculation": ["VASP, vdW-DF-cx single point, 4 runs (6 atoms): from 16 s (6×6×6 k-mesh, light settings) to 31 s (432 k-points) on 16 vCPUs, summing to 97 s.", "The learned potential PET-OMat, finite-difference Hessian to precondition DFT's relaxation (6 atoms): 10 s on 4 vCPUs (Intel Xeon).", "VASP, vdW-DF-cx relaxation (6 atoms, 6×6×6 k-mesh, 2 steps): 40 s on 16 vCPUs (Intel Xeon).", "VASP, vdW-DF-cx single point with band energies (6 atoms, 7×7×7 k-mesh, bands at 45 k-points): 45 s on 16 vCPUs (Intel Xeon).", "Together these used 49 vCPU-minutes."]}}